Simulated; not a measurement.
{"film": "amorphous Ga–Zn oxide (Ga:Zn = 1:5)", "defect": "an oxygen vacancy", "method": "Plane-wave PAW DFT in VASP 6.6.1, with the potentials In_d, Ga_d_GW, Zn, O and H, at 450 eV, in a periodic amorphous cell of about 72 metal atoms, made self-consistent at the one k-point (¼, ¼, ¼). Each run begins with a rough one in PBEsol, which in a charged cell gives a BRMIX warning, as it starts from neutral atoms. Every run is a single point at a structure that r²SCAN relaxed in our DFT code, in a cell that a learned potential had quenched. A defect's structure is a minimum from a search about one site. It needn't be the lowest there, nor its charge the stable one. The cell has one defect for about 100 O, and a uniform background cancels any charge. Its O are matched to the perfect film's by the least movement, which also names any vacant site, and a distance from the defect is from the nearest of that site and its H. The O K edge is the absorption of X-rays by one O's 1s electron, in the dipole approximation, as the mean of three polarisations. The cell is made self-consistent, without spin, with a whole 1s electron or half of one taken from that O and from the cell, in the meta-GGA r²SCAN or LAK. With that density held, the empty levels are found at four special k-points. A line's energy is its level, plus the cost in total energy of the whole hole in the same functional, plus one constant for each method, which puts crystalline ZnO's highest peak at 537.6 eV, the median of seven published spectra, which span 1.1 eV. Lines are Gaussians, 1 eV wide at half height, and there are no vibrations or excitations of a second electron. Everything is for 528 to 548 eV. The edge is where the cross-section first reaches 0.25 Mb, the mean energy is weighted by it, and a peak is a maximum that stands out by 3% of the highest. An initial-state shift is the depth of r²SCAN's 1s level with no hole, less the mean in the perfect cell. For that, the levels of the half of the atoms that lie furthest from the defect are aligned with the perfect cell's. The O is the hydroxyl's, or at a vacancy the one within 4 Å whose level the vacancy changes most, up or down. It's compared with the O at the same site of the perfect film. A film's spectrum would be the mean over all its O. In, Ga and Zn count as bonded to O within 2.65, 2.35 and 2.5 Å, and to H within 2.45, 2.2 and 2.25, and H to O within 1.3.", "film's_making": "The film is modelled by 7 cubic, periodic and stoichiometric cells of 150 atoms, with no surface and no hydrogen of their own. A learned potential cooled each from a melt, at 30 K/ps from 1,900 to 700 K, at no pressure. Most compositions were cooled more slowly, but those like this one then tend to crystallise. 1 more of this film's cells was dropped for beginning to crystallise. r²SCAN relaxed the cells to zero pressure, though a cube keeps a shear stress of about 1 GPa, and aged them: it put a vacancy (neutral, and +2) or a proton at each O, or a hydride beside each metal atom, relaxed, undid that and relaxed again, and kept any form that was over 0.04 eV lower with no O–O or metal–metal bond. A wider search can still find lower ones. A sputtered or ALD film isn't made so, and its structure may differ.", "known_errors": "At three sites in r²SCAN with a whole hole, a 3×3×3 mesh in place of the four k-points changed the cross-section by 1% on average, and moved the edge and peaks by at most 0.1 eV, though a faint peak can come or go. No larger cell was tried, and no second code has repeated a spectrum.", "lab_check": "Six measured peaks of crystalline β-Ga₂O₃, In₂O₃ and Mg(OH)₂ were compared with our nearest ones. On the scale that we had fixed beforehand, from the highest peaks of ZnO and MgO, r²SCAN's with a whole hole were 1.0 eV off on average, or 30% of the peaks' spacing, which misses our bar of 15%. That matched different peaks of MgO, so after seeing the spectra we set the scale here on ZnO alone. On it the miss is 0.5 eV (15%) with a whole hole in either functional, which is no fresh test. Half a hole does as well on the oxides, but gives no separate first peak in the hydroxide. The heights weren't checked, and we found no measured spectrum of a film like these or of a defect.", "series": "O K edges: oxygen vacancies in amorphous Ga–Zn oxide (Ga:Zn = 1:5)", "cell": {"name": "cell 4, site 143", "atoms_with_no_defect": "Ga12 Zn60 O78", "side_Å": 12.46, "film's_density_g/cm³": 5.27}, "charge": "0", "metals_about_the_vacant_site_in_the_perfect_film": "Zn4", "atoms_within_4_Å_of_the_defect_or_described_below,_by_their_numbers_in_this_cell,_xyz_in_Å": "the vacant site: 0.00 0.00 0.00; Zn 62: 1.18 -0.39 0.85; Zn 33: -1.39 -0.60 0.31; Zn 53: 0.11 -0.87 -1.65; Zn 45: 0.35 2.29 0.73; O 148: -0.50 2.50 -0.98; O 105: 1.26 1.12 2.31; O 129: -2.85 0.65 0.33; O 134: 2.98 0.11 0.10; O 112: 0.28 0.36 -3.21; O 137: 1.87 -1.59 -2.11; O 144: -2.29 -2.34 0.38; O 99: 1.76 -1.68 2.24; Zn 44: 0.58 2.17 -2.50; O 133: -1.50 -1.59 -2.74; O 138: 2.16 3.02 0.39; O 142: -0.98 2.96 2.06; Zn 27: 3.26 1.94 -0.82; Zn 66: 3.46 -1.38 -1.08; Zn 40: -3.23 1.72 -1.36; Zn 64: -2.80 2.41 1.48", "O": "atom 105", "is": "the most changed O within 4 Å", "neighbours_(and_how_many_O_each_metal_has)": "Zn at 1.98 Å (4 O), Zn at 2.02 Å (4 O), Zn at 2.10 Å (3 O), Zn at 2.16 Å (4 O), Zn at 2.30 Å (4 O)", "from_the_defect_Å": 2.86, "in_the_perfect_film": "Zn at 1.94 Å (4 O), Zn at 1.97 Å (4 O), Zn at 2.03 Å (4 O), Zn at 2.07 Å (5 O)", "moved_from_there_Å": 0.45, "initial-state_shift_in_r²SCAN_eV": 0.09, "of_which_the_change_from_the_perfect_film_eV": 0.4, "absorption_in_the_perfect_film": {"cross-section_in_Mb_at_every_0.5_eV_from_528_eV": {"r²SCAN, whole hole": "0.00 0.00 0.00 0.00 0.00 0.01 0.04 0.12 0.24 0.39 0.57 0.74 0.86 0.92 1.00 1.04 0.92 0.87 0.92 1.03 1.02 0.82 0.65 0.57 0.50 0.41 0.34 0.33 0.36 0.39 0.39 0.37 0.34 0.33 0.33 0.32 0.33 0.36 0.36 0.36 0.35", "r²SCAN, half a hole": "0.00 0.00 0.00 0.00 0.02 0.05 0.10 0.18 0.27 0.39 0.52 0.64 0.75 0.87 1.01 1.01 0.98 1.03 1.12 1.24 1.23 1.10 0.95 0.82 0.66 0.53 0.47 0.50 0.51 0.50 0.47 0.45 0.42 0.40 0.37 0.38 0.40 0.40 0.40 0.40 0.41", "LAK, whole hole": "0.00 0.00 0.00 0.00 0.00 0.02 0.06 0.14 0.26 0.39 0.56 0.74 0.87 0.93 1.03 1.00 0.86 0.86 0.91 0.99 0.93 0.76 0.62 0.54 0.47 0.38 0.33 0.32 0.36 0.38 0.38 0.35 0.33 0.32 0.32 0.31 0.32 0.34 0.35 0.35 0.35"}, "peaks_in_eV_(and_Mb)": {"r²SCAN, whole hole": "535.3 (1.05), 537.7 (1.06), 542.8 (0.39)", "r²SCAN, half a hole": "535.2 (1.03), 537.7 (1.25), 541.9 (0.51)", "LAK, whole hole": "535.1 (1.05), 537.6 (0.99), 542.8 (0.38)"}, "edge_eV": {"r²SCAN, whole hole": 532.03, "r²SCAN, half a hole": 531.87, "LAK, whole hole": 531.97}, "mean_energy_eV": {"r²SCAN, whole hole": 538.46, "r²SCAN, half a hole": 538.74, "LAK, whole hole": 538.4}}, "absorption_with_the_defect": {"cross-section_in_Mb_at_every_0.5_eV_from_528_eV": {"r²SCAN, whole hole": "0.00 0.00 0.00 0.00 0.00 0.01 0.09 0.28 0.49 0.67 0.76 0.83 0.87 0.85 0.80 0.73 0.68 0.67 0.68 0.77 0.93 0.88 0.76 0.69 0.62 0.51 0.46 0.44 0.44 0.46 0.45 0.43 0.40 0.39 0.35 0.33 0.31 0.31 0.33 0.34 0.32", "r²SCAN, half a hole": "0.00 0.00 0.00 0.00 0.01 0.07 0.22 0.40 0.54 0.63 0.72 0.84 0.93 0.94 0.89 0.85 0.80 0.73 0.72 0.91 1.08 1.06 0.98 0.90 0.75 0.65 0.62 0.60 0.61 0.60 0.57 0.54 0.51 0.45 0.42 0.38 0.37 0.38 0.40 0.37 0.35", "LAK, whole hole": "0.00 0.00 0.00 0.00 0.00 0.03 0.13 0.32 0.51 0.66 0.75 0.83 0.87 0.84 0.76 0.68 0.65 0.64 0.65 0.76 0.89 0.84 0.74 0.66 0.57 0.47 0.44 0.43 0.42 0.44 0.44 0.41 0.40 0.38 0.35 0.32 0.31 0.30 0.33 0.33 0.31"}, "peaks_in_eV_(and_Mb)": {"r²SCAN, whole hole": "534.0 (0.87), 538.1 (0.94)", "r²SCAN, half a hole": "534.2 (0.95), 538.1 (1.09), 546.9 (0.40)", "LAK, whole hole": "534.0 (0.87), 538.1 (0.89), 542.6 (0.45), 547.3 (0.34)"}, "edge_eV": {"r²SCAN, whole hole": 531.44, "r²SCAN, half a hole": 531.09, "LAK, whole hole": 531.33}, "mean_energy_eV": {"r²SCAN, whole hole": 538.42, "r²SCAN, half a hole": 538.59, "LAK, whole hole": 538.37}}, "change_from_the_perfect_film_eV": {"edge": {"r²SCAN, whole hole": -0.59, "r²SCAN, half a hole": -0.78, "LAK, whole hole": -0.64}, "mean energy": {"r²SCAN, whole hole": -0.04, "r²SCAN, half a hole": -0.15, "LAK, whole hole": -0.03}}, "run_times": ["r²SCAN ground state, with core levels and field gradients, in VASP, 2 runs (149 to 150 atoms): 283 to 489 s each on 16 vCPUs (AMD EPYC).", "r²SCAN single point with a core hole, and its absorption at that density, in VASP, 2 runs (149 to 150 atoms): 1,155 to 1,752 s each on 16 vCPUs (AMD EPYC).", "r²SCAN single point with half a core hole, and its absorption at that density, in VASP, 2 runs (149 to 150 atoms): 1,217 to 1,971 s each on 16 vCPUs (AMD EPYC, Intel Xeon).", "LAK single point with a core hole, and its absorption at that density, in VASP, 2 runs (149 to 150 atoms): 1,358 to 1,676 s each on 16 vCPUs (Intel Xeon).", "LAK ground state, with core levels and field gradients, in VASP, 2 runs (149 to 150 atoms): 434 to 1,594 s each on 16 vCPUs (Intel Xeon)."]}